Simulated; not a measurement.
{"formula": "CaYSi3", "space_group": "Cmcm", "property": "optical response and colour of a metal", "method": {"name": "r²SCAN", "program": "dft", "known_error": "In our tests on 21 metals, its reflectance near 633 nm missed the measured one by 4 percentage points in the median, but by 19 to 28 in copper, TiN and AuAl₂, and in an earlier test by 38 in VN."}, "notes": ["The spectrum is that of independent particles, without local fields or spin–orbit coupling. The free electrons' damping isn't calculated, but taken as 0.1 eV. The transitions between bands are smeared by 0.1 eV, and their lifetimes, which would smooth peaks and dips, are left out.", "A reflectance is a flat surface's at normal incidence, and the colour is that of its mirror reflection in daylight. They and ε are means over polarisations. The film is free-standing and has that mean ε, and the sunlight is AM1.5G. The sphere is far smaller than the wavelength, and a value for a range is a mean over photon energy. The dip is the lowest clear local minimum from 390 to 750 nm, and its place is only rough.", "The lowest plasmon is taken as the first energy at which ε₁ rises through zero with an ε₂ under 2, or under 5 if that zero is sharp. The strongest peak of energy loss can lie far higher. Over 8 eV ε₁ often grazes zero, so the plasmon can be many eV wide, and another zero could have counted. Its energy hasn't been tested against measurement."], "values": {"unscreened_plasma_energy_of_free_electrons_eV": 3.71, "least_unscreened_plasma_energy_over_polarisations_eV": 3.1, "polarisation_of_plasmon_and_onset": "along c", "lowest_plasmon_eV": 14.93, "interband_onset_eV": null, "reflectance_percent": {"450 nm": 39, "550 nm": 51, "633 nm": 55, "650 nm": 55}, "permittivity_at_633_nm": {"ε1": -3.4, "ε2": 16}, "dip_in_reflectance": {"wavelength_nm": 450, "reflectance_percent": 39}, "interband_ε2": {"0.5 eV": 69, "0.75 eV": 35, "1 eV": 35, "1.25 eV": 30, "1.5 eV": 22, "2 eV": 15, "3 eV": 12, "5 eV": 7.9}, "plasmonic_quality_−ε1/ε2_at_633_nm": 0.22, "colour_CIELAB": {"L*": 76, "a*": 1, "b*": 11, "C*": 11}, "sunlight_absorbed_by_an_opaque_piece_percent": 43, "daylight_through_a_10_nm_film_percent": 33, "width_of_hyperbolic_range_eV": 0.0, "absorption_of_a_small_sphere_in_water_um2_per_um3": {"400 to 700 nm": 18, "700 to 1350 nm": 5.7}, "mean_interband_ε2_from_800_to_2500_nm": 35}, "structure": {"cell": {"a": 4.235, "b": 24.919, "c": 3.927}, "sites": [["Ca", "4c", 0, 0.2026, 0.25], ["Y", "4c", 0, 0.9316, 0.25], ["Si", "4c", 0, 0.3286, 0.25], ["Si", "4c", 0, 0.5238, 0.25], ["Si", "4c", 0, 0.617, 0.25]], "relaxed_in": "r²SCAN", "starting_structure": "a calculated one from the Alexandria database"}, "ground_state": {"method": "r²SCAN", "program": "dft", "energy_above_hull_meV_per_atom": 74, "magnetic_order": "none"}, "notes_on_the_results": {"notes": ["The free electrons' plasma energy is 3.71 eV (3.1 along a, 3.2 along b and 4.6 along c). The plasmon is given for light polarised along c, where the crystal conducts best. That polarisation's ε₁ first rises through zero at 2.62 eV, but with an ε₂ of 9.1 that is too damped to count as a plasmon. The lowest zero that is sharp, or has little loss, is the plasmon at 14.93 eV.", "Up to 8 eV, the mean ε₂ of the transitions between bands has a local peak of 15 at 3.2 eV. For light polarised along c, the ε₂ of the transitions between bands is already over 1 at 0.3 eV, the lowest energy that is looked at, so no onset is given. A clear window, in which it stays under 1 just above the plasmon, is looked for only where the plasmon lies under 5 eV.", "At 633 nm, by axis, ε is 0.96 + 14i along a, −2.6 + 18i along b and −8.6 + 15i along c. Depending on the polarisation, it reflects 47% along a, 55% along b and 63% along c, a contrast of 16 points.", "Between 0.5 and 5 eV, a small sphere of it in water absorbs with its most prominent peak at 2.52 eV, where its cross-section for each volume is 23 μm² per μm³ and ε is −1.5 + 9.0i for the polarisation that absorbs most. By 5 eV that cross-section has risen further, to 65. The sphere's plasmon needs ε₁ near −3.5 and a small ε₂.", "From 3.12 eV to 4.44 eV, ε₁ is negative for one polarisation and positive for another, and that is the widest of several such stretches. But to count as hyperbolic it has to be larger in size than ε₂ in both, and no such range is 0.05 eV wide. Within that stretch it comes nearest at 3.77 eV, where ε is 2.7 + 10i along a, −3.5 + 13i along b and −3.3 + 15i along c."]}, "run_times": {"this_property": ["r²SCAN single point with independent-particle optics (10 atoms, 288 k-points, 144-point k-mesh for the optics, 114 bands, k·p interpolation between the k-points): 1.8 min on 4 vCPUs (Intel Xeon)."]}}